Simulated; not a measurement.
{"material": "amorphous SiO₂/largely crystalline HfO₂ with an oxide layer of Mg", "family": "dipole layers between amorphous silica and largely crystalline hafnia", "design": {"dopant": "Mg", "codopant": null, "share": 50}, "added_cations_1e14_per_cm2": {"Mg": 7.26}, "method": "Learned potentials made this structure. NEP89 quenched the two films, and PET-MAD relaxed them, and then, with every mass set to 25 u, melted the middle of the stack at 5000 K, held it at 3200 K for 4.5 ps, cooled it to 1400 K in 9 ps and then to 100 K, and relaxed it. r²SCAN at 500 eV (PAW, Γ point, dipole correction) then relaxed it for up to 12 steps, towards 0.12 eV/Å. Atoms tagged 0 stayed where the potentials put them, and those tagged 2 moved as one body. A threshold shift is the vacuum step of a blank, which is the same stack with a layer of HfO₂, less this stack's.", "check_against_measurements": "This method missed its check: for six elements, differences between mean shifts were 0.32 V off, where 0.25 was allowed and predicting no change gives 0.44. That supports a large change's direction, and not its size. The other quantities are unchecked.", "limits": "There is no silicon channel, gate metal or fixed charge, and the layer was put at the interface by hand. The potentials have no explicit long-range electrostatics. PET-MAD's energies favour large dipoles more than r²SCAN's do, so it probably exaggerates differences between layers. The slab's free faces can set its gap.", "note": "This is one small glass. Its step scatters by about 0.8 V from glass to glass, so only the mean of many is a prediction. A state's shares are as the DFT code divides it among the atoms, and another division would give other shares.", "caution": "Some of these results are doubtful; see the notes after them.", "zero_of_the_shifts": "The blank only adds HfO₂ to HfO₂, which should shift nothing, yet its vacuum step lies 0.26 ± 0.05 V from that of the stack with no layer, for an unknown cause. So the zero of these shifts is unsure by about that much, and those from the blank were mostly more negative than the measured ones.", "threshold_shift_of_all_cells_V": {"mean": -0.404, "standard_error": 0.085, "cells": 128, "mean_from_the_stack_with_no_layer": -0.139}, "r2SCAN": {"vacuum_step_hafnia_less_silica_eV": -0.515, "slab_gap_eV": 4.333, "highest_filled_state_shares": {"O": 0.96, "Si": 0.0, "Hf": 0.04, "Mg": 0.0}, "lowest_empty_state_shares": {"O": 0.63, "Si": 0.14, "Hf": 0.12, "Mg": 0.11}, "threshold_shift_V": -1.129, "largest_force_left_eV_per_angstrom": 0.119, "dopants": {"Mg": {"effective_coordination_number": 4.29, "oxygen_bond_angstrom": 2.017, "share_of_its_oxygens_on_Si": 0.66, "share_of_its_oxygens_on_Hf": 0.48}}, "Si_O_Si_bridges": 40, "oxygens_on_one_Si": 16, "O_O_bonds": 0}, "structure_from_the_learned_potentials": {"cell_angstrom": [10.5, 10.5, 28.0], "elements": "O Si Si O O Si Si O O Si O O Si O O O O O Si O O O O O O O O O Si O O Si O O O Si Si O O O Si O O O Si O O Si O O Si Si Si O Si O O O O Si O O Si Si Si O Si Si O O O O O O Hf O Hf Hf O O O O Hf Hf O Hf O O O O O O Hf Hf O O Hf Hf O O Hf O O Hf Hf O O O O Hf Hf O O Hf O O Hf O O O O O Hf O O Hf O Hf O Hf O O O O Hf O O O Hf O O O O Hf Mg O Mg O O O Mg Mg Mg O Mg O O O Mg Mg", "tags": "0111010000010110100011110101010100000000111101111010001110010101110110011122112221212211122212112211221222211112112111221212121112222212112211211111111111111111", "positions_angstrom": [[0.079, 10.281, 7.799], [6.316, 1.702, 11.607], [8.853, 2.533, 13.29], [0.703, 3.478, 9.955], [1.404, 2.57, 7.595], [6.973, 3.573, 9.205], [5.028, 10.358, 7.163], [2.867, 2.865, 5.485], [10.083, 4.404, 7.819], [9.795, 4.608, 6.207], [2.537, 8.238, 8.567], [8.509, 3.354, 9.716], [1.362, 2.436, 5.974], [8.89, 9.368, 12.025], [3.192, 10.044, 12.741], [9.0, 10.304, 5.64], [6.253, 8.242, 10.554], [5.268, 10.115, 8.742], [1.043, 3.939, 8.395], [8.203, 4.44, 5.856], [8.124, 9.502, 9.342], [6.102, 2.642, 10.287], [2.052, 2.048, 13.302], [0.25, 9.119, 10.035], [4.459, 1.349, 6.86], [0.765, 0.206, 11.984], [0.972, 0.906, 5.583], [2.804, 6.67, 11.888], [0.024, 10.211, 6.162], [2.56, 5.196, 14.153], [4.045, 9.175, 6.63], [4.04, 9.432, 14.002], [6.815, 3.069, 7.639], [0.403, 8.743, 5.64], [2.076, 5.134, 8.0], [9.358, 0.05, 8.851], [3.682, 5.298, 8.222], [0.218, 3.483, 5.447], [10.279, 6.094, 5.758], [7.656, 1.917, 5.52], [3.716, 5.401, 11.453], [0.698, 8.158, 12.483], [8.196, 3.664, 14.283], [3.338, 8.078, 14.62], [0.621, 7.326, 6.38], [4.029, 5.57, 9.829], [5.318, 1.832, 12.863], [1.859, 0.414, 13.147], [6.383, 0.151, 11.053], [2.228, 7.192, 6.17], [10.4, 9.374, 11.675], [4.264, 2.882, 6.331], [7.805, 0.562, 6.385], [8.265, 0.832, 7.93], [9.762, 2.686, 10.381], [3.108, 3.956, 11.718], [6.661, 5.104, 9.331], [6.435, 10.212, 6.381], [4.238, 3.925, 7.588], [1.198, 6.76, 11.877], [4.31, 6.599, 7.469], [0.897, 6.677, 10.282], [3.308, 7.849, 7.179], [0.982, 5.411, 14.425], [1.038, 7.923, 9.219], [9.833, 1.132, 9.971], [7.058, 3.302, 6.068], [6.52, 9.629, 9.753], [5.072, 5.679, 12.319], [5.545, 3.432, 5.452], [0.199, 7.421, 7.965], [9.888, 3.021, 11.994], [9.484, 5.439, 16.928], [7.282, 0.428, 18.452], [4.444, 3.802, 21.027], [0.562, 3.805, 22.502], [6.118, 9.189, 18.543], [3.727, 7.448, 17.167], [5.86, 5.557, 20.545], [3.33, 5.552, 20.739], [3.004, 0.301, 22.55], [7.765, 1.884, 12.289], [7.108, 2.051, 22.128], [0.442, 5.547, 18.451], [8.581, 5.552, 20.74], [7.109, 9.051, 22.128], [7.27, 0.194, 15.602], [9.934, 0.208, 18.83], [7.45, 3.047, 17.253], [8.253, 7.301, 22.552], [5.813, 3.805, 22.5], [5.857, 2.055, 20.542], [0.815, 2.11, 18.406], [1.859, 9.05, 22.129], [4.128, 0.205, 15.039], [2.316, 2.0, 16.608], [1.859, 5.551, 22.13], [4.445, 7.302, 21.029], [10.214, 9.107, 16.686], [9.677, 1.586, 14.223], [1.858, 2.051, 22.128], [0.563, 0.305, 22.501], [5.61, 9.067, 13.627], [9.696, 3.802, 21.028], [9.695, 7.304, 21.028], [0.562, 7.307, 22.504], [0.608, 2.056, 20.544], [1.958, 0.364, 18.554], [8.146, 7.802, 14.689], [6.648, 8.64, 15.432], [3.604, 3.619, 17.029], [3.331, 9.051, 20.74], [1.862, 3.956, 18.11], [8.995, 3.655, 16.163], [8.254, 0.301, 22.55], [4.933, 1.892, 16.815], [4.442, 5.709, 14.557], [4.983, 9.202, 16.894], [3.003, 7.299, 22.552], [3.33, 2.054, 20.739], [0.398, 4.02, 15.012], [8.58, 9.053, 20.74], [0.856, 8.971, 18.41], [3.005, 3.801, 22.553], [1.923, 7.023, 18.19], [9.694, 0.303, 21.027], [4.722, 0.316, 18.871], [6.131, 2.149, 18.425], [0.585, 6.783, 15.154], [4.444, 0.303, 21.027], [5.812, 0.306, 22.5], [0.61, 5.557, 20.545], [8.581, 2.053, 20.738], [5.812, 7.305, 22.503], [8.748, 0.055, 17.061], [0.609, 9.055, 20.544], [1.347, 10.444, 14.594], [4.643, 3.752, 14.93], [7.109, 5.551, 22.129], [5.859, 9.055, 20.545], [4.761, 7.544, 18.843], [4.643, 3.591, 18.744], [8.255, 3.801, 22.552], [3.493, 0.307, 17.132], [1.269, 3.556, 12.146], [7.649, 8.622, 17.317], [3.81, 2.93, 13.278], [9.99, 3.715, 18.933], [10.01, 7.359, 18.91], [5.508, 6.919, 15.727], [9.321, 7.298, 16.166], [7.065, 9.08, 12.295], [1.354, 8.611, 15.18], [0.567, 5.498, 12.732], [0.866, 1.878, 15.138], [2.404, 9.045, 16.906], [3.55, 5.555, 16.5], [10.017, 1.902, 16.798], [5.751, 1.461, 14.978], [5.999, 6.37, 10.481]]}, "structure_after_r2SCAN": {"cell_angstrom": [10.5, 10.5, 28.0], "elements": "O Si Si O O Si Si O O Si O O Si O O O O O Si O O O O O O O O O Si O O Si O O O Si Si O O O Si O O O Si O O Si O O Si Si Si O Si O O O O Si O O Si Si Si O Si Si O O O O O O Hf O Hf Hf O O O O Hf Hf O Hf O O O O O O Hf Hf O O Hf Hf O O Hf O O Hf Hf O O O O Hf Hf O O Hf O O Hf O O O O O Hf O O Hf O Hf O Hf O O O O Hf O O O Hf O O O O Hf Mg O Mg O O O Mg Mg Mg O Mg O O O Mg Mg", "tags": "0111010000010110100011110101010100000000111101111010001110010101110110011122112221212211122212112211221222211112112111221212121112222212112211211111111111111111", "positions_angstrom": [[0.079, 10.281, 7.799], [6.482, 1.716, 11.564], [9.05, 2.529, 13.258], [0.777, 3.457, 9.939], [1.404, 2.57, 7.595], [7.073, 3.59, 9.185], [5.028, 10.358, 7.163], [2.867, 2.865, 5.485], [10.083, 4.404, 7.819], [9.795, 4.608, 6.207], [2.537, 8.238, 8.567], [8.603, 3.331, 9.697], [1.362, 2.436, 5.974], [9.119, 9.528, 12.036], [3.517, 9.968, 12.58], [9.0, 10.304, 5.64], [6.321, 8.255, 10.504], [5.268, 10.115, 8.742], [1.043, 3.939, 8.395], [8.203, 4.44, 5.856], [8.167, 9.463, 9.304], [6.217, 2.677, 10.277], [2.345, 1.996, 13.168], [0.308, 9.095, 10.011], [4.459, 1.349, 6.86], [1.088, 0.184, 11.838], [0.972, 0.906, 5.583], [2.953, 6.688, 11.794], [0.024, 10.211, 6.162], [2.915, 5.108, 13.984], [4.045, 9.175, 6.63], [4.378, 9.364, 13.846], [6.815, 3.069, 7.639], [0.403, 8.743, 5.64], [2.076, 5.134, 8.0], [9.358, 0.05, 8.851], [3.682, 5.298, 8.222], [0.218, 3.483, 5.447], [10.279, 6.094, 5.758], [7.656, 1.917, 5.52], [3.844, 5.395, 11.399], [0.86, 8.152, 12.433], [8.472, 3.714, 14.21], [3.7, 7.994, 14.45], [0.621, 7.326, 6.38], [4.128, 5.582, 9.776], [5.48, 1.811, 12.803], [2.203, 0.361, 12.993], [6.557, 0.184, 10.976], [2.228, 7.192, 6.17], [10.612, 9.41, 11.645], [4.264, 2.882, 6.331], [7.805, 0.562, 6.385], [8.265, 0.832, 7.93], [9.847, 2.659, 10.374], [3.273, 3.93, 11.597], [6.81, 5.126, 9.283], [6.435, 10.212, 6.381], [4.238, 3.925, 7.588], [1.348, 6.749, 11.828], [4.31, 6.599, 7.469], [0.965, 6.639, 10.256], [3.308, 7.849, 7.179], [1.353, 5.352, 14.32], [1.06, 7.894, 9.211], [9.874, 1.104, 9.972], [7.058, 3.302, 6.068], [6.554, 9.639, 9.705], [5.242, 5.672, 12.195], [5.545, 3.432, 5.452], [0.199, 7.421, 7.965], [10.061, 2.986, 11.967], [9.891, 5.401, 16.768], [7.745, 0.383, 18.214], [4.954, 3.766, 20.817], [1.072, 3.769, 22.292], [6.583, 9.149, 18.332], [4.156, 7.426, 17.013], [6.369, 5.521, 20.334], [3.839, 5.516, 20.529], [3.514, 0.265, 22.34], [7.923, 1.897, 12.279], [7.617, 2.015, 21.918], [0.906, 5.526, 18.248], [9.091, 5.516, 20.53], [7.618, 9.014, 21.918], [7.656, 0.127, 15.395], [10.394, 0.139, 18.616], [7.885, 2.998, 17.112], [8.763, 7.264, 22.341], [6.322, 3.769, 22.29], [6.366, 2.019, 20.332], [1.293, 2.097, 18.209], [2.368, 9.014, 21.919], [4.448, 0.135, 14.872], [2.746, 1.975, 16.422], [2.368, 5.515, 21.92], [4.955, 7.266, 20.819], [10.641, 9.078, 16.468], [9.907, 1.608, 14.2], [2.368, 2.015, 21.918], [1.072, 0.269, 22.291], [5.95, 9.023, 13.489], [10.205, 3.766, 20.818], [10.204, 7.268, 20.818], [1.072, 7.27, 22.294], [1.117, 2.02, 20.334], [2.423, 0.344, 18.38], [8.55, 7.699, 14.491], [7.08, 8.578, 15.245], [4.052, 3.601, 16.838], [3.84, 9.015, 20.53], [2.318, 3.946, 17.904], [9.405, 3.62, 16.035], [8.764, 0.265, 22.34], [5.366, 1.844, 16.603], [4.793, 5.726, 14.418], [5.422, 9.171, 16.696], [3.513, 7.263, 22.342], [3.84, 2.018, 20.528], [0.784, 3.945, 14.877], [9.09, 9.016, 20.53], [1.284, 8.961, 18.215], [3.514, 3.765, 22.343], [2.381, 7.004, 18.031], [10.204, 0.267, 20.816], [5.2, 0.278, 18.672], [6.558, 2.08, 18.227], [1.007, 6.718, 15.072], [4.953, 0.267, 20.817], [6.322, 0.27, 22.29], [1.119, 5.52, 20.335], [9.09, 2.017, 20.528], [6.321, 7.269, 22.293], [9.197, 0.047, 16.828], [1.118, 9.019, 20.334], [1.665, 10.393, 14.426], [5.014, 3.77, 14.792], [7.619, 5.515, 21.919], [6.369, 9.019, 20.335], [5.246, 7.503, 18.644], [5.103, 3.551, 18.537], [8.764, 3.765, 22.342], [3.926, 0.274, 16.959], [1.46, 3.478, 12.062], [8.096, 8.558, 17.099], [4.035, 2.992, 13.214], [10.47, 3.682, 18.721], [10.468, 7.334, 18.695], [5.918, 6.884, 15.56], [9.694, 7.263, 16.038], [7.33, 9.063, 12.136], [1.715, 8.571, 15.057], [0.805, 5.46, 12.683], [1.217, 1.821, 14.986], [2.828, 9.022, 16.731], [3.928, 5.548, 16.324], [10.455, 1.859, 16.655], [6.09, 1.362, 14.784], [6.077, 6.388, 10.387]]}, "notes_on_the_results": {"known_limit": "The melt's height was fixed by an assumed volume for each oxide, mostly near its crystal's, so the added thickness largely repeats that input, and says little about which volumes suit a glass. Also, the blank's own HfO₂ opens about two Si–O–Si bridges a cell, and leaves about four more oxygens on one Si, so a gain in bridges against the blank needn't mean that a layer makes any. "}, "run_times": ["melt and quench of 2 cells with the learned potential PET-MAD, 64 runs (160 atoms): 1,959 to 4,689 s each on 4 vCPUs (AMD EPYC, Intel Xeon).", "r²SCAN relaxation, 128 runs (160 atoms): 95 to 532 s each on 16 vCPUs (AMD EPYC, Intel Xeon).", "HSE06 single point, 4 runs (160 atoms): 400 to 609 s each on 16 vCPUs (AMD EPYC, Intel Xeon)."]}